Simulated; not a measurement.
{"formula": "MgSO4", "space_group": "Cmcm", "property": "effective masses", "method": {"name": "r²SCAN without spin–orbit coupling or phonons, as the bare bands' conductivity masses, averaged over each edge's carriers at 300 K", "program": "The DFT code and BoltzTraP2 26.3.1", "known_error": "In our tests against HSE06 with spin–orbit coupling, r²SCAN's mean masses were 8% off for the electrons of 12 semiconductors and 13% off for the holes of nine, which were mostly too light."}, "notes": ["A carrier's mass is the harmonic mean over directions.", "The distance to the next band is the least at one k-point, among the states within 0.1 eV of the edge.", "Coordinates of k are in the reciprocal axes of the conventional cell.", "The remaining notes are on the crystal's structure and ground state.", "The gap in r²SCAN is typically 20 to 30% too narrow, by our tests."], "structure": {"cell": {"a": 5.183, "b": 7.9, "c": 6.464}, "sites": [["Mg", "4a", 0, 0, 0], ["S", "4c", 0, 0.3509, 0.25], ["O", "8f", 0, 0.2492, 0.0622], ["O", "8g", 0.2346, 0.4622, 0.25]], "relaxed_in": "r²SCAN", "starting_structure": "a measured one from the Crystallography Open Database"}, "values": {"electron_mass_mₑ": 0.5, "electron_masses_by_direction_mₑ": {"along a": 0.44, "along b": 0.52, "along c": 0.57}, "electron_density_of_states_mass_mₑ": 0.5, "effective_density_of_conduction_states_at_300_K_per_cm3": 8.9e+18, "conduction_bottom_at": "Γ", "distance_to_the_next_conduction_band_eV": 1.84, "hole_mass_mₑ": 2.3, "hole_masses_by_direction_mₑ": {"along a": 1.4, "along b": 3.2, "along c": 3.4}, "hole_density_of_states_mass_mₑ": 2.9, "effective_density_of_valence_states_at_300_K_per_cm3": 1.3e+20, "valence_top_at": "zone-boundary point k = (0, 1, 0)", "distance_to_the_next_valence_band_eV": 0.0}, "ground_state": {"method": "r²SCAN", "program": "dft", "energy_above_hull_meV_per_atom": 0, "magnetic_order": "none"}, "run_times": {"this_property": ["r²SCAN single point with band energies, 2 runs (12 atoms, 72 k-points): 4 s (bands at 78 k-points) and 6 s (bands at 29 k-points) on 4 vCPUs.", "r²SCAN single point with band energies, 4 runs (12 atoms, 72 k-points): from 4 s (bands at 252 k-points) to 8 s (bands at 320 k-points) on 16 vCPUs (AMD EPYC), summing to 23 s.", "BoltzTraP2, band interpolation and Boltzmann transport (12 atoms, 4 bands, 553 irreducible k-points): 23 s on 4 vCPUs (Intel Xeon).", "Together these used 8.3 vCPU-minutes."]}}